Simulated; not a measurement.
{"material": "amorphous SiO₂/largely crystalline HfO₂ with an oxide layer of 75% Sc and 25% Ti", "family": "dipole layers between amorphous silica and largely crystalline hafnia", "design": {"dopant": "Ti", "codopant": "Sc", "share": 75}, "added_cations_1e14_per_cm2": {"Sc": 5.44, "Ti": 1.81}, "method": "Learned potentials made this structure. NEP89 quenched the two films, and PET-MAD relaxed them, and then, with every mass set to 25 u, melted the middle of the stack at 5000 K, held it at 3200 K for 4.5 ps, cooled it to 1400 K in 9 ps and then to 100 K, and relaxed it. r²SCAN at 500 eV (PAW, Γ point, dipole correction) then relaxed it for up to 12 steps, towards 0.12 eV/Å. Atoms tagged 0 stayed where the potentials put them, and those tagged 2 moved as one body. The undoped stacks' and crystalline oxides' values were calculated beforehand in the DFT code, with the same PAW files. A threshold shift is the vacuum step of a blank, which is the same stack with a layer of HfO₂, less this stack's.", "check_against_measurements": "This method missed its check: for six elements, differences between mean shifts were 0.32 V off, where 0.25 was allowed and predicting no change gives 0.44. That supports a large change's direction, and not its size. The other quantities are unchecked. Measured with Sc alone, in other stacks: −0.05 V for a whole film of its oxide, with fixed charge taken out (Adachi et al., ECS Transactions 11(4), 157, 2007). Measured with Ti alone, in other stacks: about +0.25 V for 1 nm of its oxide (Maeng et al., Applied Physics Letters 96, 082905, 2010).", "limits": "There is no silicon channel, gate metal or fixed charge, and the layer was put at the interface by hand. The potentials have no explicit long-range electrostatics. PET-MAD's energies favour large dipoles more than r²SCAN's do, so it probably exaggerates differences between layers. The slab's free faces can set its gap. The melt's height is fixed by an assumed volume for each oxide, which the added thickness mostly repeats.", "note": "This is one small glass. Its step scatters from glass to glass by 0.6 to 1.2 V, depending on the layer, so only the mean of many is a prediction. A state's shares are as the DFT code divides it among the atoms, and another division would give other shares.", "zero_of_the_shifts": "The blank only adds HfO₂ to HfO₂, which should shift nothing, yet its vacuum step lies 0.26 ± 0.05 V from that of the stack with no layer, for an unknown cause. So the zero of these shifts is unsure by about that much, and those from the blank were mostly more negative than the measured ones. This layer's mean shift is negative from the blank and positive from the stack with no layer, so the calculation doesn't show which way it moves a threshold.", "threshold_shift_of_all_cells_V": {"mean": -0.134, "standard_error": 0.06, "cells": 128, "mean_from_the_stack_with_no_layer": 0.131}, "r2SCAN": {"vacuum_step_hafnia_less_silica_eV": -1.38, "slab_gap_eV": 3.587, "highest_filled_state_shares": {"O": 0.95, "Si": 0.0, "Hf": 0.04, "Sc": 0.0, "Ti": 0.0}, "lowest_empty_state_shares": {"O": 0.22, "Si": 0.02, "Hf": 0.0, "Sc": 0.03, "Ti": 0.74}, "threshold_shift_V": -0.246, "largest_force_left_eV_per_angstrom": 0.109, "dopants": {"Sc": {"effective_coordination_number": 4.66, "oxygen_bond_angstrom": 2.073, "share_of_its_oxygens_on_Si": 0.39, "share_of_its_oxygens_on_Hf": 0.52}, "Ti": {"effective_coordination_number": 4.94, "oxygen_bond_angstrom": 1.89, "share_of_its_oxygens_on_Si": 0.45, "share_of_its_oxygens_on_Hf": 0.36}}, "Si_O_Si_bridges": 42, "oxygens_on_one_Si": 12, "O_O_bonds": 0}, "structure_from_the_learned_potentials": {"cell_angstrom": [10.5, 10.5, 29.0], "elements": "O Si O O O O O O O O O O O Si Si Si O O Si Si O O O O Si Si O Si Si O Si O Si O O O O Si O Si Si O O O Si O O O O O Si O O O O O O O Si O Si O Si O O Si Si Si Si O O O O Hf O O O Hf O O O Hf O O Hf O O Hf Hf O O Hf O O O O Hf O O O O Hf Hf O Hf O Hf Hf O Hf O O O Hf O O Hf O O Hf O O O Hf Hf O Hf O O O O Hf Hf O O Hf O O O O O Hf O O Sc O O Sc O O O Sc O O Sc O Ti Sc Sc O O Ti O O O", "tags": "100110001110111100110010000011100110110001111101011010011110000111001100121121222111221122211111122121222221211212221121221121112212211221112221111111111111111111111", "positions_angstrom": [[4.213, 8.767, 12.904], [8.002, 7.991, 6.347], [7.133, 3.147, 7.718], [8.081, 6.391, 9.673], [3.712, 3.933, 10.426], [8.863, 3.274, 5.81], [6.727, 7.056, 5.96], [1.797, 2.548, 8.797], [1.602, 5.502, 11.212], [7.409, 5.3, 13.572], [3.889, 6.477, 11.088], [3.029, 1.208, 6.883], [0.012, 8.974, 13.831], [7.628, 9.257, 11.218], [10.108, 1.786, 11.774], [3.99, 7.131, 12.552], [7.755, 9.486, 5.685], [6.931, 1.698, 5.461], [6.154, 5.018, 12.561], [3.401, 9.839, 11.794], [6.109, 5.636, 8.093], [7.339, 0.576, 7.822], [8.731, 2.211, 12.564], [2.779, 5.827, 8.699], [5.842, 5.8, 6.506], [6.678, 1.872, 8.588], [9.803, 2.257, 8.266], [6.895, 0.259, 6.263], [5.046, 8.999, 9.621], [2.674, 6.724, 13.36], [1.526, 5.657, 12.836], [10.271, 7.116, 8.478], [10.006, 3.238, 6.947], [1.818, 9.545, 11.932], [5.435, 3.609, 12.886], [5.298, 10.439, 6.265], [6.263, 5.219, 10.933], [7.947, 0.997, 13.401], [10.113, 4.796, 7.393], [2.876, 5.554, 7.099], [8.895, 7.682, 9.137], [6.682, 2.171, 10.165], [0.171, 3.107, 10.922], [6.324, 9.759, 10.341], [10.304, 7.514, 14.555], [0.438, 1.007, 12.931], [8.03, 8.326, 7.932], [5.322, 6.378, 13.176], [1.516, 6.285, 6.514], [6.385, 1.15, 13.805], [1.089, 10.065, 13.279], [4.183, 9.732, 8.431], [8.714, 7.103, 14.828], [0.881, 2.665, 6.298], [4.234, 6.1, 6.375], [8.893, 8.792, 10.303], [3.969, 0.82, 11.779], [3.757, 8.915, 10.552], [2.972, 5.356, 10.285], [3.01, 3.944, 6.906], [10.464, 6.344, 7.054], [6.355, 4.455, 5.691], [4.367, 0.51, 7.468], [1.826, 4.266, 13.586], [10.346, 0.877, 10.376], [6.491, 6.145, 9.579], [2.219, 2.569, 7.217], [7.271, 3.165, 6.105], [0.343, 2.21, 9.525], [5.65, 7.527, 9.49], [9.401, 7.14, 6.048], [5.075, 1.674, 8.371], [5.769, 9.803, 17.892], [9.138, 10.196, 23.111], [2.203, 7.506, 18.035], [0.428, 2.107, 19.771], [5.637, 8.732, 21.718], [1.864, 3.67, 15.456], [2.138, 0.955, 21.531], [2.138, 3.48, 21.719], [7.388, 0.989, 23.487], [7.394, 8.641, 18.305], [5.599, 4.534, 17.895], [8.825, 4.707, 17.673], [7.387, 7.613, 22.007], [3.886, 6.24, 23.478], [10.416, 4.12, 15.821], [3.904, 3.334, 18.021], [2.138, 10.197, 23.112], [3.889, 9.048, 23.538], [9.136, 0.949, 21.528], [5.634, 0.723, 19.374], [7.412, 2.079, 19.778], [0.486, 10.046, 19.352], [2.336, 10.28, 14.277], [7.368, 7.357, 19.907], [7.25, 3.374, 18.102], [3.888, 0.99, 23.482], [2.138, 8.73, 21.72], [4.268, 1.093, 15.386], [5.638, 6.206, 21.526], [2.055, 6.014, 19.41], [3.888, 2.365, 22.012], [9.138, 3.475, 21.722], [5.638, 4.949, 23.108], [7.385, 3.799, 23.537], [3.886, 7.616, 22.009], [0.303, 8.421, 17.854], [7.387, 9.047, 23.534], [4.085, 8.512, 18.118], [3.906, 2.11, 19.874], [0.389, 3.796, 23.537], [3.722, 4.825, 19.468], [5.639, 10.198, 23.111], [9.139, 8.726, 21.719], [0.385, 6.238, 23.487], [9.204, 0.702, 19.386], [5.721, 7.286, 17.93], [9.141, 6.199, 21.526], [2.108, 0.776, 19.47], [2.132, 6.204, 21.528], [3.888, 3.799, 23.537], [1.993, 4.244, 17.558], [9.038, 5.984, 19.413], [0.387, 7.61, 22.012], [0.297, 4.896, 19.468], [5.575, 5.898, 19.429], [7.266, 7.978, 12.177], [0.388, 9.046, 23.539], [7.387, 6.24, 23.479], [3.75, 10.031, 19.419], [2.137, 4.948, 23.11], [7.386, 2.362, 22.013], [0.326, 7.366, 19.816], [3.94, 7.302, 19.895], [0.388, 2.361, 22.011], [5.638, 3.482, 21.717], [3.878, 3.584, 15.891], [9.183, 2.006, 17.754], [7.476, 10.068, 19.724], [5.64, 0.956, 21.53], [9.138, 4.947, 23.111], [0.386, 0.987, 23.483], [6.278, 8.452, 14.881], [4.92, 2.514, 11.1], [2.699, 1.544, 17.699], [8.12, 10.353, 12.252], [0.087, 3.584, 18.002], [9.007, 7.358, 17.923], [3.619, 9.283, 16.307], [1.02, 10.055, 16.776], [9.899, 0.76, 16.241], [8.752, 0.661, 14.748], [7.344, 4.798, 19.68], [8.626, 4.81, 15.512], [0.454, 7.499, 16.004], [2.538, 0.441, 16.064], [4.809, 9.82, 14.71], [5.515, 2.657, 14.949], [1.204, 1.819, 15.6], [5.625, 2.035, 17.85], [7.124, 7.32, 13.842], [7.212, 3.444, 15.906], [0.188, 6.335, 13.468], [9.023, 9.873, 17.652]]}, "structure_after_r2SCAN": {"cell_angstrom": [10.5, 10.5, 29.0], "elements": "O Si O O O O O O O O O O O Si Si Si O O Si Si O O O O Si Si O Si Si O Si O Si O O O O Si O Si Si O O O Si O O O O O Si O O O O O O O Si O Si O Si O O Si Si Si Si O O O O Hf O O O Hf O O O Hf O O Hf O O Hf Hf O O Hf O O O O Hf O O O O Hf Hf O Hf O Hf Hf O Hf O O O Hf O O Hf O O Hf O O O Hf Hf O Hf O O O O Hf Hf O O Hf O O O O O Hf O O Sc O O Sc O O O Sc O O Sc O Ti Sc Sc O O Ti O O O", "tags": "100110001110111100110010000011100110110001111101011010011110000111001100121121222111221122211111122121222221211212221121221121112212211221112221111111111111111111111", "positions_angstrom": [[4.127, 8.847, 12.865], [8.002, 7.991, 6.347], [7.133, 3.147, 7.718], [8.079, 6.405, 9.687], [3.66, 3.953, 10.457], [8.863, 3.274, 5.81], [6.727, 7.056, 5.96], [1.797, 2.548, 8.797], [1.533, 5.64, 11.079], [7.405, 5.47, 13.467], [3.88, 6.487, 11.084], [3.029, 1.208, 6.883], [-0.055, 9.132, 13.619], [7.617, 9.33, 11.131], [10.013, 1.928, 11.712], [3.929, 7.216, 12.514], [7.755, 9.486, 5.685], [6.931, 1.698, 5.461], [6.121, 5.15, 12.527], [3.351, 9.903, 11.73], [6.109, 5.636, 8.093], [7.339, 0.576, 7.822], [8.615, 2.338, 12.455], [2.779, 5.827, 8.699], [5.842, 5.8, 6.506], [6.678, 1.872, 8.588], [9.803, 2.257, 8.266], [6.895, 0.259, 6.263], [5.043, 9.013, 9.607], [2.563, 6.857, 13.263], [1.428, 5.804, 12.689], [10.271, 7.116, 8.478], [10.006, 3.238, 6.947], [1.746, 9.718, 11.737], [5.418, 3.743, 12.869], [5.298, 10.439, 6.265], [6.222, 5.27, 10.904], [7.854, 1.104, 13.275], [10.113, 4.796, 7.393], [2.876, 5.554, 7.099], [8.895, 7.682, 9.137], [6.677, 2.196, 10.16], [0.116, 3.214, 10.85], [6.314, 9.821, 10.261], [10.253, 7.693, 14.365], [0.342, 1.173, 12.874], [8.03, 8.326, 7.932], [5.266, 6.49, 13.17], [1.516, 6.285, 6.514], [6.287, 1.259, 13.654], [1.027, 10.227, 13.096], [4.183, 9.732, 8.431], [8.668, 7.311, 14.686], [0.881, 2.665, 6.298], [4.234, 6.1, 6.375], [8.901, 8.829, 10.271], [4.011, 0.85, 11.743], [3.757, 8.924, 10.544], [2.952, 5.385, 10.274], [3.01, 3.944, 6.906], [10.464, 6.344, 7.054], [6.355, 4.455, 5.691], [4.367, 0.51, 7.468], [1.752, 4.405, 13.396], [10.288, 0.957, 10.373], [6.49, 6.176, 9.56], [2.219, 2.569, 7.217], [7.271, 3.165, 6.105], [0.337, 2.254, 9.51], [5.649, 7.55, 9.467], [9.401, 7.14, 6.048], [5.075, 1.674, 8.371], [5.764, 10.132, 17.601], [9.134, 10.543, 22.811], [2.215, 7.824, 17.761], [0.43, 2.45, 19.49], [5.633, 9.079, 21.418], [1.875, 3.868, 15.263], [2.134, 1.302, 21.231], [2.134, 3.828, 21.419], [7.384, 1.336, 23.187], [7.391, 8.972, 18.002], [5.6, 4.852, 17.64], [8.83, 5.014, 17.423], [7.383, 7.961, 21.707], [3.882, 6.587, 23.179], [10.446, 4.346, 15.627], [3.901, 3.671, 17.787], [2.134, 10.544, 22.812], [3.885, 9.395, 23.239], [9.132, 1.297, 21.228], [5.624, 1.045, 19.07], [7.393, 2.406, 19.49], [0.484, 10.382, 19.083], [2.3, 10.453, 14.045], [7.352, 7.697, 19.608], [7.254, 3.695, 17.848], [3.884, 1.337, 23.182], [2.134, 9.077, 21.42], [4.175, 1.386, 15.123], [5.634, 6.553, 21.226], [2.058, 6.327, 19.12], [3.883, 2.712, 21.712], [9.133, 3.822, 21.423], [5.634, 5.296, 22.808], [7.38, 4.147, 23.238], [3.882, 7.963, 21.709], [0.297, 8.703, 17.59], [7.382, 9.395, 23.234], [4.092, 8.825, 17.833], [3.911, 2.444, 19.573], [0.385, 4.144, 23.238], [3.732, 5.168, 19.22], [5.634, 10.546, 22.811], [9.135, 9.074, 21.42], [0.381, 6.585, 23.188], [9.203, 1.008, 19.108], [5.722, 7.603, 17.626], [9.137, 6.546, 21.227], [2.098, 1.096, 19.182], [2.128, 6.551, 21.229], [3.884, 4.146, 23.237], [2.005, 4.566, 17.332], [9.026, 6.314, 19.129], [0.383, 7.957, 21.713], [0.291, 5.244, 19.211], [5.584, 6.239, 19.145], [7.183, 8.063, 12.064], [0.384, 9.394, 23.239], [7.383, 6.588, 23.179], [3.742, 10.364, 19.113], [2.133, 5.295, 22.811], [7.382, 2.709, 21.713], [0.323, 7.707, 19.522], [3.954, 7.644, 19.603], [0.384, 2.709, 21.712], [5.633, 3.829, 21.417], [3.901, 3.893, 15.671], [9.206, 2.308, 17.492], [7.461, 10.399, 19.428], [5.636, 1.303, 21.23], [9.134, 5.294, 22.811], [0.381, 1.334, 23.183], [6.272, 8.728, 14.723], [4.934, 2.573, 11.11], [2.662, 1.872, 17.41], [8.078, 10.441, 12.163], [0.097, 3.887, 17.786], [8.987, 7.67, 17.638], [3.646, 9.582, 16.028], [1.014, 10.306, 16.52], [9.91, 1.042, 15.996], [8.625, 0.788, 14.634], [7.345, 5.132, 19.418], [8.667, 5.046, 15.291], [0.455, 7.686, 15.784], [2.532, 0.679, 15.804], [4.853, 10.151, 14.436], [5.511, 2.884, 14.876], [1.188, 2.042, 15.326], [5.617, 2.347, 17.521], [7.046, 7.498, 13.754], [7.256, 3.691, 15.698], [0.076, 6.479, 13.291], [9.042, 10.178, 17.399]]}, "run_times": ["melt and quench of 2 cells with the learned potential PET-MAD, 64 runs (165 atoms): 2,443 to 5,454 s each on 4 vCPUs (AMD EPYC, Intel Xeon).", "r²SCAN relaxation, 128 runs (165 atoms): 82 to 1,142 s each on 16 vCPUs (AMD EPYC, Intel Xeon).", "HSE06 single point, 4 runs (165 atoms): 401 to 666 s each on 16 vCPUs (AMD EPYC)."]}